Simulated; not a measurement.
{"formula": "Ag5Au2In", "space_group": "Pbam", "property": "relaxed structure and formation energy", "method": {"name": "r²SCAN", "program": "dft", "known_error": "On alloys and other crystals with few anions or none in our tests, it missed measured formation enthalpies by 0.05 eV per atom and volumes by 1.5% on average. Its competing phases and elements may have used any of our builds. Put on one zero, their energies agreed within 0.13 meV per atom in nine of ten, but about one magnetic run in fifty ended in another state."}, "notes": ["A learned potential took the relaxation's first steps, and DFT finished it. No distortion of lower symmetry was looked for, except any that an order of spins or orbitals brings, so the crystal may be unstable against one.", "The values with spin–orbit coupling rest on a further run, with no atom moved. All the others leave it out.", "The hull is built from a list of measured and predicted phases of these elements, in the same method. Most of those were relaxed by a learned potential and then loosely by DFT, which in a few left the potential's cell as it was.", "In our tests the cohesive energies of 22 transition metals missed by 0.4 eV per atom on average, and a compound carries its elements' errors in proportion.", "The states at the Fermi level are averaged over about 0.1 eV.", "A label such as Ag1 counts that element's sites, in the structure's order.", "The formation energy is relative to fcc Ag, fcc Au and tetragonal In.", "Our list of phases has no other structure of this formula, so none was compared."], "values": {"formation_energy_eV_per_atom": -0.091, "energy_above_hull_meV_per_atom": 12, "cohesive_energy_eV_per_atom": 3.04, "band_gap_eV": 0.0, "states_at_fermi_level_per_eV_per_atom": 0.25, "unenhanced_sommerfeld_coefficient_mJ_per_K2_per_mol_of_atoms": 0.58, "density_g_per_cm3": 12.2, "volume_Å3_per_atom": 17.83, "magnetic_order": "none", "formation_energy_with_spin_orbit_eV_per_atom": -0.091, "band_gap_with_spin_orbit_eV": 0.0, "states_at_fermi_level_with_spin_orbit_per_eV_per_atom": 0.25, "dimensions_of_bonding": 3, "is_polar": false, "nearest_neighbours_Å": {"Ag–Au": 2.89, "Au–In": 2.9, "Ag–Ag": 2.91}, "neighbours": {"Ag1": "6 Ag (4 at 2.91 and 2 at 2.93 Å), 2 In at 2.93 Å and 4 Au at 2.95 Å [cuboctahedron]", "Ag2": "7 Ag (4 at 2.91 and 3 at 2.93 Å), 4 Au (2 at 2.92 and 2 at 2.96 Å) and 1 In at 2.94 Å [cuboctahedron]", "Ag3": "4 Au (1 at 2.89, 1 at 2.90 and 2 at 2.97 Å), 6 Ag at 2.91 Å and 2 In at 3.00 Å [cuboctahedron]", "Au": "10 Ag at 2.89 to 2.97 Å and 2 In at 2.90 Å [cuboctahedron]", "In": "4 Au at 2.90 Å and 8 Ag (2 at 2.93, 2 at 2.94 and 4 at 3.00 Å) [cuboctahedron]"}, "lowest_mixture_of_other_formulas": [{"formula": "Ag3Au", "space_group": "Pm-3m", "share_of_atoms": 0.7, "formation_energy_eV_per_atom": -0.059, "structure_is_from": "the Materials Project"}, {"formula": "AuIn2", "space_group": "Fm-3m", "share_of_atoms": 0.188, "formation_energy_eV_per_atom": -0.312, "structure_is_from": "the Materials Project"}, {"formula": "Ag8Au", "space_group": "I4/mmm", "share_of_atoms": 0.113, "formation_energy_eV_per_atom": -0.03, "structure_is_from": "Alexandria"}], "energy_above_that_mixture_meV_per_atom": 12}, "structure": {"cell": {"a": 5.866, "b": 11.736, "c": 4.145}, "sites": [["Ag", "2a", 0, 0, 0], ["Ag", "4g", 0.0159, 0.2497, 0], ["Ag", "4h", 0.234, 0.8711, 0.5], ["Au", "4h", 0.2407, 0.624, 0.5], ["In", "2c", 0, 0.5, 0]], "relaxed_in": "r²SCAN", "before_relaxation": {"source": "a calculated one from the Alexandria database", "space_group": "Pbam", "cell": {"a": 5.911, "b": 11.923, "c": 4.182}, "sites": [["Ag", "2a", 0, 0, 0], ["Ag", "4g", 0.0143, 0.2503, 0], ["Ag", "4h", 0.2348, 0.8716, 0.5], ["Au", "4h", 0.2426, 0.6246, 0.5], ["In", "2c", 0, 0.5, 0]]}}, "notes_on_the_results": {"notes": ["The relaxed crystal is itself among the listed phases, one from Alexandria.", "No lower state came from starting with parallel spins."]}, "run_times": {"relaxation_and_ground_state": ["The learned potential PET-MAD, first guess at the structure, which DFT may not use (16 atoms): 11 s on 4 vCPUs (Intel Xeon).", "r²SCAN single point, 2 runs (16 atoms): 37 s (120 k-points, light settings) and 42 s (32 k-points, spin-polarised) on 4 vCPUs (Intel Xeon).", "r²SCAN single point, 3 runs (16 atoms): from 15 s to 23 s (both of those: 120 k-points, spin-polarised, light settings) on 16 vCPUs (Intel Xeon), summing to 57 s.", "r²SCAN relaxation, 2 runs (16 atoms): 38 s (288 k-points, 4 steps) and 39 s (140 k-points, 5 steps) on 16 vCPUs (Intel Xeon).", "r²SCAN single point with band energies (16 atoms, 180 k-points, bands at 156 k-points): 38 s on 16 vCPUs (Intel Xeon).", "r²SCAN single point with density of states (16 atoms, 64 k-points, 512-point k-mesh for the density of states): 11 s on 16 vCPUs (AMD EPYC).", "r²SCAN+SOC single point with density of states (16 atoms, 64 k-points, 512-point k-mesh for the density of states): 79 s on 16 vCPUs (Intel Xeon).", "Together these used 76 vCPU-minutes."]}}